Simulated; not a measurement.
{"formula": "NiPtHfO6", "space_group": "P4_2nm", "property": "lattice thermal conductivity", "of": {"temperature_K": 600}, "method": {"name": "the phonons' Boltzmann equation with three-phonon, four-phonon and isotope scattering but none by spins, and wave-like tunnelling between branches, on forces from r²SCAN+U", "program": "The DFT code, phono3py 4.13 and FourPhonon 1.3, with our own scripts for the force constants", "known_error": "In our test of r²SCAN near 300 K on 44 crystals that are bonded in three dimensions, it lay typically 13% above single crystals' measured values and 50% above polycrystals', and one in ten was off by a factor of 2. None of those was a metal or a magnet, or held hydrogen."}, "notes": ["Ni and Pt are ordered here on sites with like surroundings, over which a real sample may mix them at random. The conductivity is the ordered model's. Scattering by disorder is left out, so the disordered alloy's may be several times lower, above all where it mixes unlike masses.", "The conductivity is a mean over directions, for the perfect lattice as it is at 0 K, whether or not that survives to this temperature.", "The force constants were fitted to the forces in 40 randomly displaced supercells, without the long-range forces of Born charges, for which the crystal's gap in r²SCAN+U is too narrow.", "The forces are those of the antiferromagnetic state that was calculated, at 0 K. Heat that the spins carry is left out, and so is their scattering of phonons. That scattering would lower the lattice's part, above all where the spins are disordered. In our test at 300 K, MnF₂, MnO and MnTe, and NiO and Fe₂O₃ with a U, came out at 0.7 to 1.4 times their measured conductivities, but Cr₂O₃ at 3.4 times.", "The strongest bonds set the cubic forces' share, which says little of a loosely held atom.", "The carriers' medians are weighted by the heat that each mode carries, and that of the free path needn't be the product of the other two. These medians follow whichever modes still carry the heat, so more scattering can raise them.", "Branches are counted from the lowest at each wavevector.", "The phonons' mesh has 405 wavevectors, and a listed mode's share of the heat is that of all its equivalent wavevectors together. The modes nearest Γ also stand for the longer waves that the mesh misses, so their shares, and those of the lowest frequencies, depend on the mesh.", "Tunnelling between branches is in the conductivity, and is left out of the shares of the heat and of the medians.", "The heat capacity and the diffusivity too are the vibrations' alone.", "Wavevectors q are in the reciprocal axes of the conventional cell.", "The values leave out spin–orbit coupling.", "The remaining notes are on the crystal's structure and ground state.", "With spin–orbit coupling a gap in r²SCAN+U is usually too narrow, so it needn't be nearer the real one than the gap without.", "The magnetic orders were compared without spin–orbit coupling, which is strong on Pt, and can change which is lowest.", "r²SCAN+U can choose the wrong magnetic order, or give one to a crystal that really has none."], "caution": "The crystal's structure or ground state is in some doubt; see the notes after the results.", "structure": {"cell": {"a": 4.652, "c": 9.34}, "sites": [["Ni", "2a", 0, 0, 0], ["Pt", "2a", 0, 0, 0.3356], ["Hf", "2a", 0, 0, 0.6661], ["O", "4c", 0.1886, 0.1886, 0.1727], ["O", "4c", 0.1979, 0.1979, 0.4954], ["O", "4c", 0.2088, 0.2088, 0.8342]], "relaxed_in": "r²SCAN+U (U = 2.4 eV on Ni)", "starting_structure": "a calculated one from the Alexandria database"}, "values": {"conductivity_W_per_m_K": 3.2, "conductivity_by_axis_W_per_m_K": {"a": 3.3, "b": 3.3, "c": 3.0}, "isotopically_pure_conductivity_W_per_m_K": 3.2, "conductivity_in_100_nm_grains_W_per_m_K": 2.5, "conductivity_by_axis_within_one_100_nm_grain_W_per_m_K": {"a": 2.7, "b": 2.7, "c": 2.1}, "frequency_below_which_heat_is_carried_in_100_nm_grains_cm-1": {"50%": 71, "90%": 201}, "percent_of_heat_by_the_lowest_three_branches_in_100_nm_grains": 57, "lattice_thermal_diffusivity_mm2_per_s": 0.94, "isochoric_heat_capacity_MJ_per_m3_K": 3.42, "heat_carriers": {"median_free_path_nm": 20, "median_speed_km_per_s": 2.5, "median_lifetime_ps": 7.4, "percent_of_heat_capacity_that_carries_half_the_heat": 0.63}, "frequency_below_which_heat_is_carried_cm-1": {"50%": 58, "90%": 170}, "percent_of_heat_by_frequency_cm-1": {"0 to 50": 44, "50 to 100": 33, "100 to 150": 10, "150 to 200": 5, "200 to 250": 1, "250 to 300": 2, "over 300": 4}, "percent_of_heat_by_branch": {"1": 27, "2": 18, "3": 21, "4": 5, "5": 8, "6": 4, "7 to 54": 17}, "modes_that_carry_the_most_heat": [{"branch": 3, "at": "q = (1/9, 0, 1/5)", "equivalent_wavevectors": 8, "frequency_cm-1": 58, "speed_km_per_s": 5.2, "lifetime_ps": 8.7, "percent_of_heat": 5.2}, {"branch": 3, "at": "q = (0, 0, 1/5)", "equivalent_wavevectors": 2, "frequency_cm-1": 43, "speed_km_per_s": 5.9, "lifetime_ps": 22, "percent_of_heat": 4.6}, {"branch": 3, "at": "q = (1/9, 0, 0)", "equivalent_wavevectors": 4, "frequency_cm-1": 38, "speed_km_per_s": 4.7, "lifetime_ps": 13, "percent_of_heat": 4.0}, {"branch": 1, "at": "q = (1/9, 0, 0)", "equivalent_wavevectors": 4, "frequency_cm-1": 24, "speed_km_per_s": 2.9, "lifetime_ps": 32, "percent_of_heat": 3.7}, {"branch": 2, "at": "q = (1/9, 0, 1/5)", "equivalent_wavevectors": 8, "frequency_cm-1": 39, "speed_km_per_s": 3.6, "lifetime_ps": 13, "percent_of_heat": 3.7}, {"branch": 1, "at": "q = (1/9, 0, 1/5)", "equivalent_wavevectors": 8, "frequency_cm-1": 29, "speed_km_per_s": 2.6, "lifetime_ps": 22, "percent_of_heat": 3.5}, {"branch": 2, "at": "q = (1/9, 0, 0)", "equivalent_wavevectors": 4, "frequency_cm-1": 33, "speed_km_per_s": 4.0, "lifetime_ps": 13, "percent_of_heat": 2.9}, {"branch": 1, "at": "q = (1/9, 1/9, 1/5)", "equivalent_wavevectors": 8, "frequency_cm-1": 30, "speed_km_per_s": 2.4, "lifetime_ps": 22, "percent_of_heat": 2.7}], "heat_capacity_weighted_anharmonic_linewidth_percent_of_frequency": 3.3, "cubic_forces_at_classical_thermal_displacements_percent_of_harmonic": 21, "four_phonon_percent_of_heat_carrying_phonons_scattering": 11, "tunnelling_percent_of_conductivity": 12}, "ground_state": {"method": "r²SCAN+U", "program": "dft", "energy_above_hull_meV_per_atom": 128, "magnetic_order": "antiferromagnetic"}, "notes_on_the_results": {"notes": ["The conductivity would be 12% higher without four-phonon scattering, and unchanged in the relaxation-time approximation.", "Our own correction for the longest sound waves, which phono3py's mesh samples poorly, gives 14% of the conductivity.", "The grains' walls are taken to scatter every phonon. The conductivity in grains includes 0.37 W/(m K) of tunnelling, which was calculated again with the walls' scattering added to the modes' widths. The values by axis within one grain include tunnelling.", "Tunnelling isn't calculated again for the mean values without four-phonon scattering and with one isotope of each element, but is held at 0.37 W/(m K).", "By the fitted force constants, the lowest optical mode at Γ is 70 cm⁻¹, moving the atoms mostly perpendicular to c, with 73% of its kinetic energy on Hf and 19% on Pt; and the lowest mode of the waves that double the cell, at Z, is 47 cm⁻¹, moving the atoms mostly perpendicular to c, with 52% of its kinetic energy on Hf, 29% on Pt and 12% on O. A mode can be low because its atoms are heavy, so these shares needn't show which atom is held most loosely.", "A separate calculation of its harmonic spectrum, by frozen waves, found no imaginary mode at its own wavevectors.", "The remaining notes are on the crystal's structure and ground state.", "The crystal has moments on Pt, which has no U, and in our tests on such compounds so narrow a gap in r²SCAN+U was typically a seventh of HSE06's."]}, "run_times": {"this_property": ["Drawing of randomly displaced supercells: 4 s on 4 vCPUs (AMD EPYC).", "r²SCAN+U single point, 42 runs (spin-polarised): from 2.5 min (108 atoms, 18 k-points) to 17 min (180 atoms, 16 k-points) on 16 vCPUs, summing to 5.5 h.", "r²SCAN+U single point, 2 runs (180 atoms, 48 k-points, spin-polarised): 22 to 27 min each on 32 vCPUs.", "phono3py and FourPhonon, phonon Boltzmann transport with three-phonon scattering and randomly sampled four-phonon processes, after a fit of force constants to given forces (18 atoms, 405 three-phonon q-points): 2.7 min on 16 vCPUs (Intel Xeon).", "Together these used 114 vCPU-hours."]}}